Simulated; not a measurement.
{"formula": "Ag2Ga2TeS3", "space_group": "C2", "property": "point defect", "of": {"defect": "Ag vacancy"}, "method": {"name": "r²SCAN supercell at one k-point, searched from several starting structures in PBEsol, corrected for its size, and set against HSE06's band edges", "program": "VASP 6.6.1, with our DFT code for the band edges and the permittivity, and pydefect 0.10.1 for the correction", "known_error": "This sort of defect wasn't checked systematically, but donors' levels deeper than 0.1 eV were 0.4 eV from measured ones on average, and anion vacancies' 0.6 eV, and localised holes were up to 0.8 eV too deep; formation energies were 0.5 eV off for Schottky and Frenkel pairs, nearly all in halides, and a like calculation of neutral oxygen vacancies was 0.8 eV off."}, "notes": ["Charges from +1 to −1 were calculated, in a supercell of 48 atoms whose images lie 10.7 Å apart. There, at one mean-value k-point, away from Γ, VASP relaxed six defect structures with PBEsol, and then, with r²SCAN, the best at each charge that the defect held. A relaxation stops, often at its first step in the second functional, once it is predicted to gain under 4 meV more in the first or 8 meV in the second, and that gain is counted. One that runs out of steps may have up to 50 meV left. The size correction (after Kumagai and Oba) uses a static permittivity of 9.7 to 10.4 by axis.", "The remaining notes are on the crystal's structure and ground state.", "r²SCAN puts Cu's and Ag's filled d levels too high, so such a compound's gap is typically 0.6 to 1.1 eV too narrow, and can close."], "caution": "Some of these results are doubtful; see the notes after them.", "values": {"host_band_gap_eV": 1.92, "stable_charges": [0, -1], "further_charges_may_be_stable": true, "transition_levels": [{"charges": "0/-1", "above_valence_band_eV": 0.23, "below_conduction_band_eV": 1.68}], "formation_energy_with_fermi_level_at_valence_band_top_eV": {"0": 0.93, "-1": 1.16}, "formation_energy_with_fermi_level_in_mid_gap_eV": 0.2, "growth_for_these_energies": {"favours_the_defect": "most", "chemical_potentials_from_elements_at_0_K_eV": {"Ag": -0.2}, "in_equilibrium_with": ["the phases into which the crystal would decompose, in its place", "elemental Te", "solid AgGaS₂ from the Materials Project", "solid AgGaTe₂ from the Materials Project", "solid Ga₂TeS₂ from the Materials Project"]}, "opposite_growth": {"chemical_potentials_from_elements_at_0_K_eV": {"Ag": 0.0}, "in_equilibrium_with": ["the phases into which the crystal would decompose, in its place", "elemental Ag"], "adds_to_formation_energy_eV": 0.2}, "unpaired_electrons": {"0": 1, "-1": 0}}, "structure": {"cell": {"a": 12.124, "b": 5.797, "c": 6.044, "beta": 117.53}, "sites": [["Ag", "4c", 0.143, 0, 0.8735], ["Ga", "4c", 0.1292, 0.4557, 0.3928], ["Te", "2a", 0, 0.703, 0], ["S", "2b", 0, 0.2462, 0.5], ["S", "4c", 0.2492, 0.7123, 0.7033]], "relaxed_in": "r²SCAN", "starting_structure": "a calculated one, made by putting other elements into a structure from the Materials Project or the Crystallography Open Database and relaxing it with the learned potential PET-OMat"}, "ground_state": {"method": "r²SCAN", "program": "our DFT code", "energy_above_hull_meV_per_atom": 25, "magnetic_order": "none"}, "notes_on_the_results": {"notes": ["Aligned by the mean electrostatic potential, HSE06's valence-band top lies 0.41 eV below r²SCAN's, and its conduction-band bottom 0.19 eV above r²SCAN's, whose gap is 1.31 eV with the supercell's settings. These values leave out spin–orbit coupling, which narrows the ground state's gap by 0.02 eV. Unless it is said below, a deep level stays put while those edges move, so its depth changes by that edge's shift.", "At the level (0/−1) the hole is localised on and around one Te (one with 1 Ag and 2 Ga neighbours), though it is at the point of spreading. Its energy is taken from the orbital that it empties, in the distorted cell with that orbital filled, since r²SCAN would spread it out, and moves with the valence-band top from r²SCAN to HSE06. In our tests holes that spread this far over their neighbours came out 0.2 to 0.3 eV too deep in a cell of the usual size. So this acceptor may really be shallow. It isn't known whether the defect can turn positive, since no starting structure put a second hole into the first one's distortion.", "At a charge of −1, its 3 nearest S (at first 2.55 to 2.59 Å away) move about 0.05 Å inwards, and its nearest Te (at first 2.79 Å away) moves about 0.3 Å inwards. At a charge of 0 the defect has the localised hole. 35% of its orbital is on one Te, with 23% on one Ag and 8% on one S nearby. The Te's 2 bonds to Ga, of 2.58 Å, lengthen by between 0.07 and 0.10 Å, and its bond to Ag, of 2.76 Å, lengthens by 0.07 Å.", "These energies put the crystal 25 meV per atom above its competing phases of other formulas, which is within the functional's error, so it is taken as level with them, which narrows the chemical potentials' range or fixes them.", "The following capture's numbers are only for information, and aren't settled, since the carrier is loosely trapped, and in GaN such a one's emission came out 0.8 eV too low. At a charge of 0 the defect can capture an electron from the conduction-band bottom, which frees 1.68 eV. The atoms then move, by 4.0 amu^½ Å in mass-weighted distance, and give 0.30 eV to phonons, so the emission peaks at 1.38 eV. Of that relaxation, 0.08 eV is the correction for the cell's size, mostly for the ions' polarisation beyond it. The motion and its forces are only those within the cell. By the forces that set off that motion, the phonons' mean energy is 26 meV, and so the Huang–Rhys factor is 12. That makes the band 0.21 eV wide at half its height in the cold, and 0.31 eV at 300 K. The two states' parabolas cross 1.6 eV up, which is the classical barrier to capture without light. Any error in HSE06's gap passes into these energies.", "With the Fermi level less than 0.76 eV below the conduction-band bottom its energy is below zero, so it would form until it had pushed the Fermi level back."]}, "run_times": {"this_property": ["Our DFT code, r²SCAN single point (8 atoms, 60 k-points): 7 s on 4 vCPUs (Intel Xeon).", "Our DFT code, HSE06 single point with band energies (8 atoms, 75 k-points, bands at 3 k-points): 1.9 min on 16 vCPUs (Intel Xeon).", "Our DFT code, r²SCAN single point with band energies (8 atoms, 5×5×5 k-mesh, bands at 4 k-points): 16 s on 4 vCPUs (Intel Xeon).", "Our DFT code, r²SCAN DFPT Γ-point phonons, permittivity and Born charges with their ground state (8 atoms, 120 k-points, 8×8×8 k-mesh for the density and further k-points of its own for the field's response): 99 s on 16 vCPUs (AMD EPYC).", "pydefect, finite-size charge corrections, 8 runs: 2 to 3 s each on 4 vCPUs, summing to 18 s.", "Its runs, timed or not, include those on the perfect crystal, and any on an element, but not those behind its hull of competing phases."]}}